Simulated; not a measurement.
{"formula": "Sc2GeTe4", "space_group": "C2/m", "property": "large polarons", "method": {"name": "r²SCAN+rVV10, by Fröhlich's model and Feynman's solution of it, from the band masses, the Born charges and the vibrations at Γ, with the response to a field in r²SCAN", "program": "dft", "known_error": "In our tests on six simple semiconductors and halides, the electrons' coupling lay within 20% of the value that follows from measurements in five (listed by Devreese, arXiv:cond-mat/0004497) and was half of it in CuCl (whose measured phonon we took from memory), and holes, edges of d or f bands and compounds of Pb, Bi or Po weren't tested."}, "notes": ["Spin–orbit coupling is left out. Where an edge is made of the levels of Te, other than s levels, it can change that carrier's mass severalfold, and the other values change with the mass.", "Masses are in electron masses, at the polar phonons' energy from each band edge, and α is the Fröhlich coupling. The model leaves out short-range forces, which can trap a carrier whatever its α.", "Here k is in the reciprocal vectors of the cell that is given.", "The remaining notes are on the crystal's structure and ground state.", "With spin–orbit coupling a gap in r²SCAN+rVV10 is usually too narrow, so it needn't be nearer the real one than the gap without."], "caution": "Some of these results are doubtful; see the notes after them.", "values": {"electron_frohlich_coupling": 0.694, "electron_polaron_binding_meV": 14, "electron_polaron_mass_m_e": 0.36, "hole_frohlich_coupling": 0.94, "hole_polaron_binding_meV": 19, "hole_polaron_mass_m_e": 0.6, "mean_longitudinal_polar_phonon_meV": 21}, "structure": {"cell": {"a": 15.418, "b": 4.139, "c": 7.21, "beta": 116.27}, "sites": [["Sc", "4i", 0.2596, 0, 0.2782], ["Ge", "2a", 0, 0, 0], ["Te", "4i", 0.1211, 0, 0.4554], ["Te", "4i", 0.3653, 0, 0.0242]], "relaxed_in": "r²SCAN+rVV10", "starting_structure": "a calculated one from the Alexandria database"}, "ground_state": {"method": "r²SCAN+rVV10", "program": "dft", "energy_above_hull_meV_per_atom": 52, "magnetic_order": "none"}, "notes_on_the_results": {"notes": ["ε∞ is 15.17 and ε₀ is 47.9, and 1/ε∞ − 1/ε₀, as a mean over directions, is 0.0436. The longitudinal polar modes that screen most lie between 12 and 31 meV.", "Electrons, at the zone-boundary point k = (0.5, 0.5, −0.5): the conductivity mass is 0.31, and α uses ⟨√m⟩² = 0.37. Summed over the polar modes, α is 0.69, and with a mean phonon of 21 meV the length √(ħ/2mω) is 22.3 Å. The polaron is bound by 14.4 meV, and its mass is 0.36. With the band's anisotropy, the coupling adds to the polaron's mass, to first order, as α = 0.87 would in a round band. By direction and band, the masses run from about 0.15 to 1.5 or more, so one mass stands for them only roughly. Another valley at a point near k = (0.53, 0, −0.25), 0.07 eV further from the gap, is left out.", "Holes, at a point near k = (1, 0.04, 0): the conductivity mass is 0.49, and α uses ⟨√m⟩² = 0.66. Summed over the polar modes, α is 0.94, and with a mean phonon of 20 meV the length √(ħ/2mω) is 16.8 Å. The polaron is bound by 19.5 meV, and its mass is 0.60. With the band's anisotropy, the coupling adds to the polaron's mass, to first order, as α = 1.11 would in a round band. By direction and band, the masses run from about 0.27 to 1.4 or more, so one mass stands for them only roughly.", "Each band within 0.12 eV of an edge is calculated out to 0.4 Å⁻¹ from it, and interpolated smoothly between the calculated directions. The conductivity mass is from the carriers' mean squared speed in those bands, by Boltzmann's weights. Their kT is set to two fifths of the phonons' energy, so that a parabolic band's current would be carried at that energy.", "For the coupling and the range of masses, a band is taken as a parabola in each direction, which understates α and the polaron's mass where it flattens further out. Where it doesn't reach the phonons' energy, the parabola is fitted where it comes nearest to that, and is rough. In the coupling, a split-off band counts by its Boltzmann factor at 300 K, or is left out if it's over 0.04 eV away and flat in some direction. A polaron's mass is the conductivity mass times the factor that Feynman's whole solution gives for the ellipsoid that best fits its band.", "With so narrow a calculated gap, ε∞ and a light band's mass can be far off, and the polarons' values with them.", "The remaining notes are on the crystal's structure and ground state.", "In r²SCAN+rVV10, a gap as narrow as this crystal's is often half the real one, or less."]}, "run_times": {"this_property": ["r²SCAN+rVV10 finite-difference Γ-point phonons with their ground state (7 atoms, 135 k-points): 61 s on 16 vCPUs (AMD EPYC).", "r²SCAN DFPT permittivity and Born charges with their ground state (7 atoms, 135 k-points, 525-point k-mesh for the density and further k-points of its own for the field's response): 71 s on 16 vCPUs (AMD EPYC).", "r²SCAN+rVV10 single point with band energies, 2 runs (7 atoms, 135 k-points): 7 s (bands at 196 k-points) and 8 s (bands at 189 k-points) on 16 vCPUs (AMD EPYC).", "r²SCAN+rVV10 single point with band energies, 4 runs (7 atoms, 135 k-points): from 9 s (bands at 16 k-points) to 27 s (bands at 10 k-points) on 4 vCPUs, summing to 54 s.", "Together these used 43 vCPU-minutes."]}}